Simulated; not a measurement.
{"formula": "Mg2HgZnSe4", "space_group": "I-42m", "property": "point defect", "of": {"defect": "Mg on Zn's site"}, "method": {"name": "HSE06 supercell at one k-point, with the atoms held where r²SCAN+rVV10 left them after a search in PBEsol, and corrected for its size", "program": "VASP 6.6.1, with our DFT code for the band gap and the permittivities, and pydefect 0.10.1 for the correction", "known_error": "This sort of defect wasn't checked systematically, but donors' levels deeper than 0.1 eV were 0.3 eV from measured ones on average, and anion vacancies' 0.5 eV."}, "notes": ["Charges from +2 to −2 were calculated, in a supercell of 48 atoms whose images lie 11.1 Å apart. There, at one mean-value k-point, away from Γ, VASP relaxed 15 defect structures with PBEsol, and then, with r²SCAN+rVV10, the best at each charge that the defect held. A relaxation stops, often at its first step in the second functional, once it is predicted to gain under 4 meV more in the first or 8 meV in the second, and that gain is counted. One that runs out of steps may have up to 50 meV left. The size correction (after Kumagai and Oba) uses a static permittivity of 9.8 to 10.1 by axis.", "An electron that might trap itself beside it wasn't sought. Only the nearest neighbours are listed, so longer bonds may be left out.", "The remaining notes are on the crystal's structure and ground state.", "The gap in r²SCAN+rVV10 is typically 20 to 30% too narrow, by our tests.", "With spin–orbit coupling a gap in r²SCAN+rVV10 is usually too narrow, so it needn't be nearer the real one than the gap without."], "structure": {"cell": {"a": 5.936, "c": 11.681}, "sites": [["Mg", "4d", 0, 0.5, 0.25], ["Hg", "2a", 0, 0, 0], ["Zn", "2b", 0, 0, 0.5], ["Se", "8i", 0.2338, 0.2338, 0.3747]], "relaxed_in": "r²SCAN+rVV10", "starting_structure": "a calculated one from the Alexandria database"}, "values": {"host_band_gap_eV": 2.13, "stable_charges": [0], "transition_levels": []}, "ground_state": {"method": "r²SCAN+rVV10", "program": "our DFT code", "energy_above_hull_meV_per_atom": 29, "magnetic_order": "none"}, "notes_on_the_results": {"notes": ["VASP then ran HSE06 on two of the defect's structures and on the perfect cell, with the atoms held. Those are the states that were stable in r²SCAN or might become so, and the hybrid hasn't tested any other charge. The valence-band top is the perfect cell's highest level, moved by r²SCAN's step from its k-point to the true top, and the gap of 2.1 eV is HSE06's by our DFT code. These values leave out spin–orbit coupling, which narrows the ground state's gap by 0.11 eV.", "The defect is neutral at every Fermi level, with no level found in the gap. No positive state was found to be stable in the gap (though the crossing (+2/0) lies only 0.03 eV inside the valence band). No negative state was found to be stable in the gap.", "Counting from the valence-band top, the study from r²SCAN+rVV10's energies, in the same gap, has no level in the gap.", "At a charge of 0, it has 4 Se at 2.55 Å, where Zn had 4 Se at 2.45 Å."]}, "run_times": {"this_property": ["Our DFT code, r²SCAN single point, 2 runs (8 atoms): 8 s (75 k-points) and 9 s (200 k-points) on 4 vCPUs (Intel Xeon 6975P-C).", "Our DFT code, r²SCAN single point with band energies, 3 runs (8 atoms): from 9 s (75 k-points, bands at 3 k-points) to 15 s (75 k-points, bands at 49 k-points) on 4 vCPUs, summing to 33 s.", "Our DFT code, HSE06 single point (8 atoms, 75 k-points): 30 s on 16 vCPUs (AMD EPYC).", "Our DFT code, r²SCAN DFPT Γ-point phonons, permittivity and Born charges with their ground state (8 atoms, 75 k-points, 7×7×7 k-mesh for the density and further k-points of its own for the field's response): 88 s on 4 vCPUs (AMD EPYC 9R45).", "pydefect, finite-size charge corrections, 16 runs: 2 to 4 s each on 4 vCPUs (AMD EPYC), summing to 39 s.", "Its runs, timed or not, include those on the perfect crystal, and the semilocal search for the defect's structures."]}}